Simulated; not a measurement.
{"material": "amorphous SiO₂/largely crystalline HfO₂ with an oxide layer of 75% Pa and 25% B", "family": "dipole layers between amorphous silica and largely crystalline hafnia", "design": {"dopant": "B", "codopant": "Pa", "share": 75}, "added_cations_1e14_per_cm2": {"B": 1.81, "Pa": 5.44}, "method": "Learned potentials made this structure. NEP89 quenched the two films, and PET-MAD relaxed them, and then, with every mass set to 25 u, melted the middle of the stack at 5000 K, held it at 3200 K for 4.5 ps, cooled it to 1400 K in 9 ps and then to 100 K, and relaxed it. r²SCAN at 500 eV (PAW, Γ point, dipole correction) then relaxed it for up to 12 steps, towards 0.12 eV/Å. Atoms tagged 0 stayed where the potentials put them, and those tagged 2 moved as one body. The undoped stacks' and crystalline oxides' values were calculated beforehand in the DFT code, with the same PAW files. A threshold shift is the vacuum step of a blank, which is the same stack with a layer of HfO₂, less this stack's.", "check_against_measurements": "This method missed its check: for six elements, differences between mean shifts were 0.32 V off, where 0.25 was allowed and predicting no change gives 0.44. That supports a large change's direction, and not its size. The other quantities are unchecked. No measured shift was compared for B. No measured shift was compared for Pa.", "limits": "There is no silicon channel, gate metal or fixed charge, and the layer was put at the interface by hand. The potentials have no explicit long-range electrostatics. PET-MAD's energies favour large dipoles more than r²SCAN's do, so it probably exaggerates differences between layers. The slab's free faces can set its gap. The melt's height is fixed by an assumed volume for each oxide, which the added thickness mostly repeats.", "note": "This is one small glass. Its step scatters from glass to glass by 0.6 to 1.2 V, depending on the layer, so only the mean of many is a prediction. A state's shares are as the DFT code divides it among the atoms, and another division would give other shares.", "zero_of_the_shifts": "The blank only adds HfO₂ to HfO₂, which should shift nothing, yet its vacuum step lies 0.26 ± 0.05 V from that of the stack with no layer, for an unknown cause. So the zero of these shifts is unsure by about that much, and those from the blank were mostly more negative than the measured ones. This layer's mean shift is negative from the blank and positive from the stack with no layer, so the calculation doesn't show which way it moves a threshold.", "threshold_shift_of_all_cells_V": {"mean": -0.244, "standard_error": 0.064, "cells": 126, "mean_from_the_stack_with_no_layer": 0.022}, "r2SCAN": {"vacuum_step_hafnia_less_silica_eV": -1.405, "slab_gap_eV": 2.648, "highest_filled_state_shares": {"O": 0.93, "Si": 0.0, "Hf": 0.02, "Pa": 0.04, "B": 0.01}, "lowest_empty_state_shares": {"O": 0.15, "Si": 0.0, "Hf": 0.01, "Pa": 0.84, "B": 0.0}, "threshold_shift_V": 0.631, "largest_force_left_eV_per_angstrom": 0.072, "dopants": {"B": {"effective_coordination_number": 2.99, "oxygen_bond_angstrom": 1.377, "share_of_its_oxygens_on_Si": 0.17, "share_of_its_oxygens_on_Hf": 0.5}, "Pa": {"effective_coordination_number": 5.86, "oxygen_bond_angstrom": 2.201, "share_of_its_oxygens_on_Si": 0.24, "share_of_its_oxygens_on_Hf": 0.59}}, "Si_O_Si_bridges": 43, "oxygens_on_one_Si": 10, "O_O_bonds": 0}, "structure_from_the_learned_potentials": {"cell_angstrom": [10.5, 10.5, 29.0], "elements": "O O O O O O Si O O O O Si O Si O O O O O O Si Si O O O Si O O Si Si O O Si O O O Si Si O O O Si O Si O Si O O O O O Si Si Si O O Si Si O Si O Si O Si O O O Si O O O Si O O O Hf O O O Hf Hf Hf O O O Hf Hf O O O O O O O O O O O Hf O O Hf O Hf O Hf O O Hf Hf O O Hf O O Hf Hf Hf O O O O O Hf Hf Hf O O O O O O Hf O O O Hf Hf O O Hf Hf O O O Pa O O O O O Pa Pa Pa O O O O O O O O B O Pa O O Pa O B", "tags": "10001101011011010100010001101011110100110100101110011000110110110010001012112222121121221212222111111221211221212112211222212111121221121112221211111111111111111111111111", "positions_angstrom": [[2.479, 1.42, 18.121], [0.661, 9.747, 8.103], [6.392, 0.08, 5.838], [7.056, 6.276, 7.728], [1.344, 2.717, 11.714], [6.51, 0.645, 10.038], [3.548, 4.322, 8.35], [8.792, 0.637, 11.362], [1.014, 5.761, 5.48], [0.898, 0.59, 10.443], [4.586, 0.367, 13.661], [2.032, 4.522, 5.779], [1.948, 8.778, 10.175], [6.427, 9.52, 9.891], [0.21, 8.219, 5.985], [8.624, 2.161, 9.381], [8.786, 9.761, 6.828], [3.608, 5.399, 9.543], [6.623, 9.384, 8.252], [3.448, 2.837, 8.997], [7.683, 5.137, 8.658], [7.035, 4.489, 14.007], [4.848, 4.446, 7.38], [6.923, 8.059, 5.902], [3.56, 4.6, 5.127], [10.35, 5.898, 9.43], [10.353, 4.659, 12.581], [0.083, 6.417, 7.891], [1.622, 10.11, 9.365], [8.781, 2.547, 7.852], [3.577, 8.121, 14.876], [4.78, 4.009, 11.436], [1.035, 8.105, 11.344], [5.64, 9.143, 18.012], [0.452, 0.403, 5.724], [5.972, 8.202, 13.791], [10.4, 6.648, 6.281], [6.131, 1.59, 6.405], [0.475, 4.458, 9.928], [10.206, 8.93, 11.789], [1.228, 3.154, 5.33], [0.968, 4.25, 11.486], [7.602, 1.926, 6.964], [0.953, 1.858, 6.291], [0.455, 6.821, 10.586], [5.069, 4.354, 5.774], [8.756, 5.858, 9.636], [5.129, 9.027, 10.712], [6.633, 4.491, 9.706], [2.431, 1.623, 6.9], [10.278, 2.245, 7.345], [1.154, 1.158, 11.95], [7.736, 1.528, 10.56], [3.51, 1.493, 8.092], [5.62, 2.829, 5.453], [5.017, 1.381, 7.559], [8.724, 9.564, 11.775], [6.388, 4.071, 11.265], [8.871, 6.285, 5.795], [3.784, 5.274, 11.169], [2.331, 5.045, 11.81], [7.275, 6.494, 6.136], [9.799, 6.171, 14.673], [10.008, 4.662, 14.168], [2.263, 4.556, 7.391], [8.531, 4.134, 7.72], [7.731, 8.876, 10.691], [10.399, 9.663, 6.657], [6.222, 5.468, 5.381], [3.064, 0.186, 8.902], [8.541, 3.935, 14.369], [7.186, 9.444, 6.717], [0.59, 9.124, 19.893], [4.1, 10.182, 23.861], [0.648, 1.336, 20.115], [9.408, 8.004, 19.688], [9.337, 2.535, 21.859], [7.597, 7.741, 23.815], [7.602, 10.184, 23.864], [5.848, 3.782, 23.443], [5.865, 2.762, 19.692], [7.599, 1.124, 22.338], [7.938, 6.687, 16.798], [7.544, 1.41, 20.163], [4.098, 2.489, 23.81], [1.898, 2.724, 16.027], [4.103, 6.369, 22.337], [9.35, 0.005, 22.05], [4.019, 3.861, 19.552], [4.097, 4.932, 23.869], [7.502, 1.218, 15.937], [2.343, 2.528, 21.858], [0.603, 4.928, 23.873], [9.345, 7.782, 21.858], [5.852, 0.006, 22.046], [5.756, 1.348, 18.188], [7.526, 3.918, 19.97], [2.408, 9.271, 18.113], [0.672, 5.272, 18.688], [7.661, 6.602, 19.986], [1.554, 7.182, 15.962], [5.852, 9.034, 23.436], [5.845, 2.532, 21.855], [10.045, 7.442, 16.111], [7.598, 4.933, 23.873], [9.233, 2.787, 19.75], [8.228, 9.693, 13.327], [0.593, 2.486, 23.814], [9.347, 3.783, 23.448], [5.748, 7.859, 19.701], [5.851, 5.253, 22.053], [10.08, 6.869, 18.08], [7.6, 6.372, 22.343], [0.616, 3.842, 20.103], [6.083, 3.173, 14.25], [2.353, 9.031, 23.436], [0.603, 6.366, 22.341], [4.071, 0.026, 18.501], [4.16, 6.679, 20.304], [2.359, 7.778, 21.851], [7.592, 2.49, 23.816], [4.107, 7.739, 23.809], [9.351, 5.256, 22.061], [2.449, 7.854, 19.746], [4.099, 1.12, 22.336], [7.516, 5.341, 18.324], [9.337, 4.297, 18.246], [7.615, 9.114, 19.706], [4.306, 0.278, 16.403], [0.608, 7.737, 23.808], [0.59, 6.604, 20.286], [2.351, 5.25, 22.051], [9.35, 9.035, 23.441], [9.272, 1.359, 18.251], [6.024, 4.019, 17.919], [0.601, 10.178, 23.866], [4.069, 4.96, 17.745], [2.34, 2.709, 19.739], [7.42, 9.206, 16.072], [2.348, 0.002, 22.047], [0.598, 1.118, 22.34], [2.349, 3.782, 23.443], [2.576, 0.501, 12.472], [5.852, 7.781, 21.851], [0.12, 0.959, 13.202], [0.643, 0.088, 18.205], [4.108, 9.131, 19.992], [3.802, 6.259, 16.177], [2.484, 6.254, 18.504], [6.987, 4.993, 12.455], [2.969, 1.886, 14.453], [9.24, 0.405, 14.726], [4.206, 8.511, 12.698], [5.261, 1.749, 15.508], [2.073, 7.974, 12.552], [9.437, 9.243, 17.861], [0.57, 1.198, 16.22], [3.909, 3.347, 16.388], [1.894, 3.872, 17.798], [10.229, 9.246, 15.281], [6.42, 5.657, 14.925], [4.061, 1.361, 20.182], [2.892, 7.196, 15.662], [4.422, 6.564, 11.872], [6.07, 7.564, 15.81], [0.648, 3.869, 15.032], [7.117, 2.654, 11.513], [7.506, 10.455, 17.968], [5.633, 6.495, 18.121], [3.355, 0.942, 13.524]]}, "structure_after_r2SCAN": {"cell_angstrom": [10.5, 10.5, 29.0], "elements": "O O O O O O Si O O O O Si O Si O O O O O O Si Si O O O Si O O Si Si O O Si O O O Si Si O O O Si O Si O Si O O O O O Si Si Si O O Si Si O Si O Si O Si O O O Si O O O Si O O O Hf O O O Hf Hf Hf O O O Hf Hf O O O O O O O O O O O Hf O O Hf O Hf O Hf O O Hf Hf O O Hf O O Hf Hf Hf O O O O O Hf Hf Hf O O O O O O Hf O O O Hf Hf O O Hf Hf O O O Pa O O O O O Pa Pa Pa O O O O O O O O B O Pa O O Pa O B", "tags": "10001101011011010100010001101011110100110100101110011000110110110010001012112222121121221212222111111221211221212112211222212111121221121112221211111111111111111111111111", "positions_angstrom": [[2.598, 1.178, 17.736], [0.661, 9.747, 8.103], [6.392, 0.08, 5.838], [7.056, 6.276, 7.728], [1.536, 2.671, 11.549], [6.499, 0.628, 10.044], [3.548, 4.322, 8.35], [8.714, 0.622, 11.468], [1.014, 5.761, 5.48], [0.88, 0.538, 10.354], [4.764, 0.386, 13.347], [2.032, 4.522, 5.779], [2.012, 8.7, 10.073], [6.429, 9.513, 9.869], [0.21, 8.219, 5.985], [8.649, 2.097, 9.377], [8.786, 9.761, 6.828], [3.618, 5.408, 9.533], [6.623, 9.384, 8.252], [3.448, 2.837, 8.997], [7.683, 5.137, 8.658], [7.112, 4.497, 13.861], [4.848, 4.446, 7.38], [6.923, 8.059, 5.902], [3.56, 4.6, 5.127], [10.367, 5.832, 9.392], [10.311, 4.475, 12.344], [0.083, 6.417, 7.891], [1.649, 10.059, 9.32], [8.781, 2.547, 7.852], [3.631, 8.063, 14.701], [4.795, 4.028, 11.449], [1.081, 8.039, 11.231], [5.799, 8.956, 17.625], [0.452, 0.403, 5.724], [6.002, 8.235, 13.676], [10.4, 6.648, 6.281], [6.131, 1.59, 6.405], [0.537, 4.381, 9.784], [10.254, 8.909, 11.505], [1.228, 3.154, 5.33], [1.032, 4.172, 11.334], [7.602, 1.926, 6.964], [0.953, 1.858, 6.291], [0.532, 6.704, 10.558], [5.069, 4.354, 5.774], [8.777, 5.804, 9.653], [5.114, 8.998, 10.641], [6.594, 4.481, 9.646], [2.431, 1.623, 6.9], [10.278, 2.245, 7.345], [1.281, 1.128, 11.797], [7.732, 1.504, 10.554], [3.51, 1.493, 8.092], [5.62, 2.829, 5.453], [5.017, 1.381, 7.559], [8.787, 9.507, 11.717], [6.393, 4.074, 11.202], [8.871, 6.285, 5.795], [3.788, 5.274, 11.152], [2.33, 5.025, 11.775], [7.275, 6.494, 6.136], [9.889, 6.313, 14.228], [10.071, 4.743, 13.92], [2.263, 4.556, 7.391], [8.531, 4.134, 7.72], [7.722, 8.867, 10.68], [10.399, 9.663, 6.657], [6.222, 5.468, 5.381], [3.064, 0.186, 8.902], [8.626, 4.049, 14.297], [7.186, 9.444, 6.717], [0.802, 8.877, 19.481], [4.251, 9.915, 23.447], [0.776, 1.094, 19.665], [9.563, 7.774, 19.35], [9.487, 2.269, 21.445], [7.747, 7.475, 23.401], [7.753, 9.918, 23.449], [5.998, 3.516, 23.029], [5.979, 2.582, 19.292], [7.75, 0.858, 21.924], [8.072, 6.574, 16.454], [7.698, 1.13, 19.709], [4.248, 2.222, 23.396], [2.007, 2.76, 15.618], [4.253, 6.103, 21.923], [9.5, -0.261, 21.635], [4.153, 3.638, 19.168], [4.247, 4.666, 23.455], [7.63, 1.139, 15.571], [2.493, 2.262, 21.444], [0.753, 4.662, 23.459], [9.495, 7.516, 21.444], [6.002, -0.26, 21.632], [5.892, 1.184, 17.786], [7.697, 3.656, 19.56], [2.577, 9.069, 17.706], [0.788, 5.07, 18.294], [7.825, 6.337, 19.589], [1.574, 7.09, 15.673], [6.002, 8.768, 23.021], [5.996, 2.266, 21.441], [10.059, 7.439, 15.82], [7.748, 4.667, 23.459], [9.412, 2.556, 19.325], [8.572, 9.478, 13.334], [0.743, 2.22, 23.4], [9.497, 3.517, 23.034], [5.889, 7.644, 19.331], [6.002, 4.987, 21.639], [10.198, 6.672, 17.692], [7.75, 6.106, 21.929], [0.738, 3.618, 19.705], [6.213, 3.148, 14.06], [2.504, 8.765, 23.022], [0.754, 6.1, 21.927], [4.204, -0.17, 18.09], [4.329, 6.416, 19.876], [2.509, 7.512, 21.437], [7.742, 2.224, 23.402], [4.257, 7.473, 23.395], [9.501, 4.99, 21.647], [2.585, 7.665, 19.349], [4.25, 0.854, 21.922], [7.696, 5.132, 17.923], [9.482, 4.074, 17.827], [7.689, 8.848, 19.425], [4.451, 0.129, 16.02], [0.758, 7.471, 23.394], [0.694, 6.365, 19.889], [2.501, 4.984, 21.637], [9.501, 8.769, 23.027], [9.43, 1.129, 17.8], [6.172, 3.854, 17.558], [0.751, 9.912, 23.452], [4.214, 4.844, 17.413], [2.472, 2.486, 19.334], [7.704, 9.087, 15.896], [2.498, -0.264, 21.633], [0.749, 0.852, 21.926], [2.499, 3.516, 23.029], [2.715, 0.417, 12.23], [6.002, 7.515, 21.437], [0.275, 0.935, 13.05], [0.814, -0.146, 17.757], [4.261, 8.908, 19.587], [3.801, 6.116, 15.875], [2.587, 6.058, 18.148], [7.085, 5.019, 12.32], [3.129, 1.893, 14.108], [9.42, 0.439, 14.601], [4.195, 8.534, 12.582], [5.405, 1.683, 15.254], [2.074, 7.976, 12.481], [9.527, 9.079, 17.74], [0.658, 1.328, 15.869], [4.047, 3.244, 16.08], [2.029, 3.67, 17.466], [10.518, 9.396, 15.494], [6.416, 5.633, 14.754], [4.206, 1.134, 19.771], [2.912, 7.09, 15.418], [4.408, 6.59, 11.824], [6.16, 7.532, 15.618], [0.77, 4.034, 14.776], [7.109, 2.659, 11.458], [7.654, 10.273, 17.762], [5.792, 6.338, 17.691], [3.531, 0.942, 13.214]]}, "run_times": ["melt and quench of 2 cells with the learned potential PET-MAD, 64 runs (170 atoms): 2,174 to 5,826 s each on 4 vCPUs (AMD EPYC, Intel Xeon).", "r²SCAN relaxation, 128 runs (170 atoms): 224 to 2,794 s each on 16 vCPUs (AMD EPYC, Intel Xeon).", "HSE06 single point, 4 runs (170 atoms): 547 to 1,471 s each on 16 vCPUs (AMD EPYC, Intel Xeon)."]}